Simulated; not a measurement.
{"material": "amorphous W₅₅B₄₀Ta₅", "nominal_atomic_percent": {"B": 40.0, "Ta": 5.0, "W": 55.0}, "how_its_cells_were_made": "The learned potential PET-MAD-S 1.6 cooled 6 melts of about 100 atoms (starting temperature 4500 K) at 120 K/ps, with its pressure corrected to DFT's, to 45% of their starting temperature, and then to 300 K in a few ps. VASP, in r²SCAN at one k-point, without spin, then relaxed each glass's atoms and volume at 0 K. So fast a quench leaves more disorder than a real glass has, and the composition may really crystallise or unmix.", "cell": "Number 5 of 5. One cell's values scatter about the glass's.", "atoms_in_the_cell": {"B": 41, "Ta": 5, "W": 56}, "structure": {"method": "A learned potential's quench, relaxed in r²SCAN by VASP.", "cubic_cell_side_angstrom": 10.741, "positions_angstrom": {"B": [[2.09, 3.89, 4.31], [9.95, 8.9, 1.3], [5.09, 7.27, 10.67], [1.25, 2.47, 5.33], [9.01, 5.62, 0.04], [7.39, 2.47, 3.18], [7.78, 4.97, 1.25], [1.46, 2.2, 9.22], [10.46, 9.86, 10.34], [1.77, 9.25, 3.38], [3.75, 5.44, 6.56], [3.85, 9.74, 0.57], [7.0, 9.45, 4.84], [9.0, 6.59, 3.86], [2.77, 0.82, 1.4], [7.36, 9.71, 8.12], [0.26, 3.4, 1.26], [4.36, 1.28, 5.04], [10.57, 5.27, 6.57], [5.5, 9.2, 4.07], [9.46, 0.6, 10.1], [5.98, 0.03, 7.71], [3.46, 8.36, 7.63], [4.89, 7.86, 3.14], [2.03, 7.8, 6.73], [6.78, 7.63, 10.46], [6.63, 6.81, 6.61], [7.09, 5.6, 7.85], [6.67, 2.58, 10.41], [0.43, 0.46, 9.17], [5.97, 3.09, 4.18], [4.42, 10.3, 5.01], [2.96, 2.11, 8.12], [5.15, 3.49, 10.27], [10.34, 6.63, 5.13], [4.11, 4.42, 1.94], [1.83, 6.3, 0.04], [8.4, 0.95, 3.73], [4.97, 6.74, 5.88], [2.3, 6.73, 3.6], [9.57, 3.75, 6.81]], "Ta": [[1.92, 4.96, 2.2], [5.03, 6.71, 8.31], [1.35, 9.19, 8.53], [10.49, 7.4, 7.36], [4.19, 5.41, 4.06]], "W": [[7.5, 0.96, 9.16], [1.32, 2.24, 2.96], [3.39, 3.11, 5.86], [3.74, 10.66, 7.1], [6.17, 0.68, 3.76], [9.02, 8.55, 5.32], [1.72, 5.94, 5.47], [9.64, 10.09, 7.79], [3.83, 5.41, 10.69], [9.93, 5.16, 2.01], [5.11, 0.88, 0.83], [2.17, 6.22, 8.33], [8.05, 2.81, 5.3], [3.06, 2.83, 0.4], [2.75, 0.34, 9.78], [9.91, 2.21, 8.48], [3.84, 10.09, 2.81], [3.14, 7.56, 1.9], [7.74, 0.21, 6.2], [7.84, 7.62, 8.39], [4.96, 1.63, 9.05], [8.9, 3.25, 10.73], [6.02, 9.07, 1.5], [5.48, 9.4, 9.52], [0.25, 7.51, 3.09], [3.44, 8.26, 4.92], [1.48, 9.57, 1.1], [4.02, 4.05, 8.39], [5.76, 6.23, 1.83], [5.9, 4.68, 6.1], [10.66, 7.34, 10.39], [10.49, 4.14, 4.63], [1.16, 3.7, 7.36], [3.9, 2.42, 3.05], [10.53, 10.54, 3.02], [6.06, 3.42, 1.69], [7.64, 4.76, 3.49], [6.76, 5.29, 10.07], [1.33, 0.95, 7.18], [9.52, 2.58, 2.71], [5.78, 2.0, 6.55], [0.98, 4.27, 10.11], [8.24, 9.4, 10.49], [8.26, 9.46, 2.91], [10.18, 1.15, 5.31], [5.65, 8.83, 6.57], [6.68, 7.21, 4.33], [8.3, 7.22, 1.53], [0.78, 9.16, 5.51], [2.25, 0.43, 4.68], [8.48, 5.68, 6.04], [9.52, 5.2, 8.67], [7.48, 3.44, 8.08], [3.08, 8.07, 10.03], [7.79, 1.04, 1.34], [0.53, 1.35, 0.48]]}}, "density": {"method": "The volume that VASP's r²SCAN gave after the learned potential's quench.", "known_error": "Against 31 measured amorphous metals it was 3% high on average, and its root-mean-square error in a change was 9%.", "g_per_cm3": 15.6}, "resistivity": {"method": "Calculated by the Kubo–Greenwood formula, in r²SCAN without spin, by our plane-wave PAW DFT code, at 500 eV on a shifted 3×3×3 mesh. The formula's delta function is broadened to a half-width of 0.1 eV at 1/e of its height. The conductivity is averaged over the axes. The structure is VASP's relaxed one, with no thermal motion, so the temperature enters only by the Fermi function. Spin–orbit coupling, localisation beyond the cell, and a real sample's impurities, voids and surfaces are left out.", "known_error": "It narrowly missed our bar on 93 measured amorphous metals with under 40% of Mn, Fe and Co. It was about 10% low on average, and the root-mean-square error of the logarithm was 26% (32% among films), against 53% for one constant. By a split made afterwards, the 71 that are based on transition metals give 21% against 28%, with 83% of clearly different pairs in the right order, where our bar is 85%. All ten that measure over 300 µΩ cm came out at 0.4 to 0.7 of that. Only one of the 93 held nitrogen, and none was a boride or phosphide of an early transition metal.", "cautions": ["Some of these results are doubtful; see the notes after them."], "at_300_k_microohm_cm": 181.0, "at_other_broadenings_microohm_cm": {"0.05 eV": 180.0, "0.2 eV": 171.0, "0.4 eV": 157.0}, "notes_on_the_results": {"cautions": ["In this cell, the program found no broadening at which the conductivity is level at 300 K.", "Among the checked alloys that were calculated at 100 to 200 µΩ cm, one constant did as well as this method (22%), so a small difference from another such alloy may not be real."]}}, "density_of_states": {"method": "Our sums over the same levels, in r²SCAN without spin, by our plane-wave PAW DFT code, each broadened by exp(−x²/s²) with s = 0.15 eV, and counting both spins.", "known_error": "It wasn't checked against measurements. A measured Sommerfeld coefficient is larger than the bare one, by the electrons' coupling to vibrations and spins.", "at_the_fermi_level_per_ev_and_atom": 0.4}, "run_times": ["r²SCAN ground state and Kubo–Greenwood sums in our DFT code (102 atoms): 135 s on 16 vCPUs (AMD EPYC)."]}